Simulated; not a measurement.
{"formula": "NbHBr6", "space_group": "P-1", "property": "electric field gradients and quadrupole couplings", "method": {"name": "r²SCAN+rVV10", "program": "dft", "known_error": "In our tests on 74 crystals, 83 quadrupole couplings of various elements lay typically 10% from the measured ones, and within 25% four times in five, though small ones can be far off."}, "notes": ["The gradients are for atoms at rest. Vzz is the tensor's principal value of largest size. A coupling is the size of eQVzz/h, for the isotope's tabulated quadrupole moment Q (Stone, IAEA, INDC(NDS)-0833, 2021). A site's number counts its element's sites in the structure's order.", "Our tests had no ²H.", "The remaining notes are on the crystal's structure and ground state.", "The gap of a halide in r²SCAN+rVV10 is typically 25 to 35% too narrow, by our tests."], "values": {"sites": {"Nb": {"Vzz_1e21_V_per_m2": 11.6, "asymmetry": 0.05, "isotope": "93Nb", "quadrupole_coupling_size_MHz": 90.1, "highest_NQR_line_MHz": 15.0}, "H": {"Vzz_1e21_V_per_m2": 0.52, "asymmetry": 0.23, "isotope": "2H", "quadrupole_coupling_size_MHz": 0.036, "highest_NQR_line_MHz": 0.029}, "Br1": {"Vzz_1e21_V_per_m2": -14.5, "asymmetry": 0.71, "Vzz_axis": "at 89° to its shortest bond (to Nb)", "isotope": "79Br", "quadrupole_coupling_size_MHz": 109, "highest_NQR_line_MHz": 58.7}, "Br2": {"Vzz_1e21_V_per_m2": -14.9, "asymmetry": 0.68, "Vzz_axis": "at 90° to its shortest bond (to Nb)", "isotope": "79Br", "quadrupole_coupling_size_MHz": 111, "highest_NQR_line_MHz": 59.7}, "Br3": {"Vzz_1e21_V_per_m2": -31.0, "asymmetry": 0.52, "Vzz_axis": "at 90° to the line to its nearest atom, an H", "isotope": "79Br", "quadrupole_coupling_size_MHz": 231, "highest_NQR_line_MHz": 121}}}, "structure": {"cell": {"a": 6.552, "b": 6.509, "c": 6.416, "alpha": 101.3, "beta": 96.13, "gamma": 120.4}, "sites": [["Nb", "1a", 0, 0, 0], ["H", "1d", 0.5, 0, 0], ["Br", "2i", 0.086, 0.3914, 0.2512], ["Br", "2i", 0.2337, 0.2366, 0.7595], ["Br", "2i", 0.4025, 0.0679, 0.2238]], "relaxed_in": "r²SCAN+rVV10", "starting_structure": "a calculated one from the Alexandria database"}, "ground_state": {"method": "r²SCAN+rVV10", "program": "dft", "energy_above_hull_meV_per_atom": 39, "magnetic_order": "none"}, "notes_on_the_results": {"notes": ["By Löwdin's projections, Br1's p orbital along the axis of Vzz holds 1.82 electrons, and the two across it 1.71 each on average; Br2's p orbital along the axis of Vzz holds 1.83 electrons, and the two across it 1.71 each on average; Br3's p orbital along the axis of Vzz holds 1.91 electrons, and the two across it 1.63 each on average. These counts move charge from anions to cations, so they compare only between sites with like neighbours, and to about 0.03 electron. In our tests such counts followed large changes of a gradient, but not always those of about 10%."]}, "run_times": {"this_property": ["r²SCAN+rVV10 single point with electric field gradients (8 atoms, 180 k-points): 12 s on 16 vCPUs (Intel Xeon).", "r²SCAN+rVV10 single point (8 atoms, 180 k-points): 8 s on 16 vCPUs (Intel Xeon).", "Together these used 5.3 vCPU-minutes."]}}